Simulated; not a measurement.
{"formula": "SnVSbO6", "space_group": "P-31c", "property": "magnetic ordering temperature, exchange couplings and magnons", "method": {"name": "r²SCAN+U (U = 1 eV on V) fit to collinear orders' energies, with a classical Monte Carlo", "program": "The DFT code and UppASD 6.0.2", "known_error": "On oxides and fluorides with a U it was mostly too low, and came within a quarter of the measured ordering temperature for 7 of 9 in our first test but only 1 of 11 in a second, where it gave 0.1 to 2 times the measured one, and it was far too high for a ferromagnetic iodide."}, "notes": ["These values belong to the calculated collinear order, which may well not be the real one, and another order would have others.", "The couplings are from the energies of collinear orders, with the relaxed crystal held. 11 runs were made, in cells of up to 36 atoms. The k-meshes have 48 to 144 points.", "The model leaves out anisotropy, which can hold a collinear order against a small gain.", "The Curie–Weiss temperature is much rougher than an ordering temperature, and can have the wrong sign where couplings compete.", "A coupling's neighbours are the number of such pairs that an atom of its first site has, on average.", "With the same couplings, quantum spins S would have mean-field and Curie–Weiss temperatures (S + 1)/S times as large as these classical ones.", "With a U the couplings and magnons may still be too strong. Classical spins order too low, which can hide that in the temperature.", "The values leave out spin–orbit coupling.", "The remaining notes are on the crystal's structure and ground state.", "In our tests on oxides, the gap in r²SCAN with a U missed measured ones by 0.5 eV on average, and was about as often too wide as too narrow.", "r²SCAN+U can choose the wrong magnetic order, or give one to a crystal that really has none."], "caution": "Some of these results are doubtful; see the notes after them.", "structure": {"cell": {"a": 5.124, "c": 8.873}, "sites": [["Sn", "2b", 0, 0, 0], ["V", "2c", "1/3", "2/3", 0.25], ["Sb", "2d", "2/3", "1/3", 0.25], ["O", "12i", 0.0036, 0.3424, 0.6301]], "relaxed_in": "r²SCAN+U (U = 1 eV on V)", "starting_structure": "a calculated one from the Alexandria database"}, "values": {"neel_temperature_K": null, "mean_field_temperature_K": null, "curie_weiss_temperature_K": -41, "model_keeps_the_order": false, "magnon_bandwidth_meV": null, "mean_spins_with_what_they_induce_μB": {"V": 2.0}, "chief_couplings": [{"pair": "V–V", "distance_Å": 5.12, "neighbours": 6, "spins": "67% opposed", "J_meV": -1.5}, {"pair": "V–V", "distance_Å": 5.33, "neighbours": 6, "spins": "67% opposed", "J_meV": -0.24}, {"pair": "V–V", "distance_Å": 7.39, "neighbours": 6, "spins": "parallel", "J_meV": -0.02}, {"pair": "V–V", "distance_Å": 8.87, "neighbours": 2, "spins": "parallel", "J_meV": 0.0}]}, "ground_state": {"method": "r²SCAN+U", "program": "dft", "energy_above_hull_meV_per_atom": 81, "magnetic_order": "antiferromagnetic"}, "notes_on_the_results": {"notes": ["They are fitted to E = −Σ J e·e over pairs of unit vectors, so a positive J favours parallel spins. There are 4 couplings, out to 8.9 Å, which take in those of longer bonds. The fit has no separate term for one bond within that reach, at 8.87 Å, so its coupling is either missing or taken in by others. The fit misses the energies by 0.00 meV per spin, where those energies span 7.0 meV per spin.", "All of one atom's couplings add up to: V +3.38 meV. In such a sum each counts as positive where it favours this order. In the model, parallel spins lie 7.0 meV per spin above this order, with the structure held.", "Cooled in UppASD, the model ends in a spiral or canted state, 0.57 meV per spin below this order. That gain is 25.1% of the cooled state's energy. In that state the V–V pairs at 5.12 Å that are parallel in this order have a mean cosine of −0.50, and the V–V pairs at 5.12 Å that are opposed in this order have a mean cosine of −0.50.", "In a classical Monte Carlo (UppASD) the cooled state orders at 5.2 K, against 17 K in mean field. Since that state isn't the collinear order that was calculated, neither of its temperatures is given as a value. In one direction the order has next to no stiffness, so the Monte Carlo's figure depends much on the shape of the sample that was simulated, and isn't given as a value.", "The remaining notes are on the crystal's structure and ground state.", "Another structure of this formula, one built by analogy with a form of CrSnSbO₆, in space group P4_2nm, lies 81 meV per atom below the crystal."]}, "run_times": {"this_property": ["r²SCAN+U single point, 9 runs (36 atoms, spin-polarised): from 14 s to 49 s (both of those: 54 k-points) on 16 vCPUs (AMD EPYC), summing to 3.6 min.", "r²SCAN+U single point, 2 runs (18 atoms, 144 k-points, spin-polarised): 22 to 32 s each on 4 vCPUs (AMD EPYC).", "UppASD, classical Heisenberg Monte Carlo temperature scan with the model's ground state (4 spins and 40 couplings per cell, supercells of some thousands of spins): 36 s on 16 vCPUs (Intel Xeon).", "Together these used 72 vCPU-minutes."]}}